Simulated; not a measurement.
{"formula": "IrAuB", "space_group": "Fddd", "property": "Mössbauer parameters", "of": {"nucleus": "197Au"}, "method": {"name": "r²SCAN", "program": "dft", "known_error": "Those of linear gold(I) were 11 to 38% too small, and those of square-planar gold(III) up to 1.9 mm/s off, most of all where the measured one is near zero."}, "notes": ["Spin–orbit coupling is left out, which can move the gradients at and beside Ir and Au. In our tests it moved some heavy elements' by next to nothing, and Bi's in Bi₂Se₃ by over half."], "structure": {"origin_choice": 2, "cell": {"a": 6.706, "b": 9.273, "c": 10.244}, "sites": [["Ir", "16g", 0.125, 0.125, 0.4901], ["Au", "16c", 0, 0, 0], ["B", "16f", 0.125, 0.4473, 0.125]], "relaxed_in": "r²SCAN", "starting_structure": "a calculated one from the Alexandria database"}, "values": {"sites": {"Au": {"isomer_shift_mm_per_s": null, "quadrupole_splitting_mm_per_s": 2.27, "Vzz_1e21_V_per_m2": 20.2, "asymmetry": 0.61, "Vzz_axis": "at 81° to its shortest bond (to B)"}}}, "ground_state": {"method": "r²SCAN", "program": "dft", "energy_above_hull_meV_per_atom": 79, "magnetic_order": "none"}, "notes_on_the_results": {"notes": ["The parameters are for atoms at rest. Velocities are for the γ ray of 77.3 keV. The splitting has the sign of eQVzz, for the ground level's tabulated quadrupole moment Q of +547 mb (Stone, IAEA, INDC(NDS)-0833, 2021).", "At Au the isomer shift comes out as −0.39 mm/s.", "By Löwdin's projections in the DFT code, Au's d orbitals hold 9.62 electrons, and dxy + dx²−y² − (dxz + dyz)/2 − dz² is −0.15, with z along the axis of Vzz. These counts move charge from anions to cations, so they compare only between sites with like neighbours, and to about 0.03 electron. A positive imbalance makes Vzz more positive, but uneven p orbitals, which aren't counted, often outweigh it.", "The isomer shift is against a source in Pt, from the density at the nucleus by a straight line that is fitted to the measured shifts of 12 sites. It misses those by nearly a fifth of their range, so the shift isn't given as a value.", "The remaining notes are on the crystal's structure and ground state.", "The crystal's relaxation began in space group Fdd2 with 12 atoms in the primitive cell, and ended within 0.03 Å of the higher symmetry of space group Fddd."]}, "run_times": {"this_property": ["r²SCAN single point with electric field gradients (12 atoms, 1,215 k-points): 1.9 min on 4 vCPUs (Intel Xeon).", "r²SCAN single point with electric field gradients on a coarser k-mesh as a check (12 atoms, 576 k-points): 56 s on 4 vCPUs (Intel Xeon).", "r²SCAN single point (12 atoms, 576 k-points): 28 s on 16 vCPUs (Intel Xeon).", "Together these used 19 vCPU-minutes."]}}